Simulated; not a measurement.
{"formula": "CsPbIBr2", "space_group": "P4/mbm", "property": "band gap", "method": {"name": "HSE06, without phonons or spin–orbit coupling, but for the values that name the coupling", "program": "dft", "known_error": "In our tests on 56 compounds of Tl, Pb or Bi, HSE06 without spin–orbit coupling missed the measured gap by 0.5 eV on average, and was usually too wide."}, "notes": ["The change that spin–orbit coupling makes to the gap is from HSE06 made self-consistent with it.", "If this is a halide perovskite, its gap with the coupling is far too narrow: in our tests by 0.5 eV with germanium, and in static cubic cells by 1.1 to 2.1 with tin and 1.5 with lead."], "structure": {"cell": {"a": 8.078, "c": 6.367}, "sites": [["Cs", "2c", 0, 0.5, 0.5], ["Pb", "2a", 0, 0, 0], ["I", "2b", 0, 0, 0.5], ["Br", "4g", 0.175, 0.675, 0]], "relaxed_in": "r²SCAN+rVV10", "starting_structure": "a calculated one, made by putting other elements into a structure from the Materials Project or the Crystallography Open Database and relaxing it with the learned potential PET-OMat"}, "values": {"band_gap_eV": 2.15, "gap_type": "direct", "valence_top_at": "Z", "conduction_bottom_at": "Z", "least_direct_gap_eV": 2.15, "band_gap_with_spin_orbit_eV": 1.24, "least_direct_gap_with_spin_orbit_eV": 1.24}, "ground_state": {"method": "r²SCAN+rVV10", "program": "dft", "energy_above_hull_meV_per_atom": 21, "band_gap_eV": 1.88, "band_gap_with_spin_orbit_eV": 1.01, "magnetic_order": "none"}, "run_times": {"this_property": ["HSE06 single point with band energies (10 atoms, 36 k-points, bands at 2 k-points): 12 s on 16 vCPUs (AMD EPYC).", "HSE06 single point (10 atoms, 8 k-points): 5 s on 16 vCPUs (AMD EPYC).", "HSE06+SOC single point (10 atoms, 8 k-points): 20 s on 16 vCPUs (AMD EPYC).", "Together these used 9.9 vCPU-minutes."]}}